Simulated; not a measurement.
{"title": "an adsorbed ReBr₃ taking Br from the terrace, and leaving as ReBr₄, on Re(0001) with 4 Br on the cell's terrace", "sort": "a metal adatom's uptake of a ligand, and its desorption", "process": "chemical etching, by neutral molecules or atoms in a vacuum, with no ions, light or solvent", "equation": "*ReBr₃ + *Br → ReBr₄(g)", "notation": "A star marks an atom or group that is bound to the metal, and (g) one molecule in the gas. The adatom is written with every ligand that touches it, whether or not that also touches the terrace.", "surface": "Re(0001), with one Re adatom as *ReBr₃, and 4 further Br on the terrace in each cell (3.8 per nm²). A learned potential relaxed 240 arrangements, and DFT 3 of the lowest that have just those ligands on the adatom, a further Br near it and a whole terrace. The lowest that kept those ligands and the terrace in DFT is used, and another form may be lower.", "series": [{"series": "A metal's adatom takes a ligand from the terrace and desorbs (the element that it takes: Br; the atoms of that element that it already has: 3; its other ligands, which are O atoms: 0; the atoms of that element on the cell's terrace: 4)", "what_changes": "the metal and its face", "here": "Re on Re(0001)"}, {"series": "A metal's adatom takes a ligand from the terrace and desorbs (the metal and its face: Re on Re(0001); the atoms of that element that it already has: 3; its other ligands, which are O atoms: 0; the atoms of that element on the cell's terrace: 4)", "what_changes": "the element that it takes", "here": "Br"}, {"series": "A metal's adatom takes a ligand from the terrace and desorbs (the metal and its face: Re on Re(0001); the element that it takes: Br; its other ligands, which are O atoms: 0; the atoms of that element on the cell's terrace: 4)", "what_changes": "the atoms of that element that it already has", "here": 3}, {"series": "A metal's adatom takes a ligand from the terrace and desorbs (the metal and its face: Re on Re(0001); the element that it takes: Br; the atoms of that element that it already has: 3; its other ligands, which are O atoms: 0)", "what_changes": "the atoms of that element on the cell's terrace", "here": 4}], "method": {"slab": "The slab was cut from the bulk crystal, with 4 atomic layers. The lowest 2 are held at the bulk's places. For this record DFT relaxed all but the 32 held atoms of the slab's 72 (Re₆₅Br₇), in a periodic cell of 11.01 by 11.01 Å at 120° (1.05 nm²) that is 25 Å high.", "dft": "Plane-wave PAW DFT, with a cutoff of 510 eV (around which the plane waves fade out), a 3×3 mesh of k-points centred on Γ, Gaussian smearing of 0.2 eV and a dipole correction. Each gas is one molecule in a box, at the same cutoff. Structures were converged on r²SCAN+rVV10's own forces, to 0.03 eV/Å unless a doubt says otherwise, by our optimiser, in which a learned potential only chooses the next point. Each energy is then a single point with a search for lower electronic states, magnetic ones included. The values in rev-vdW-DF2 and RPBE are such single points on r²SCAN+rVV10's structures, and not those methods' own minima or saddles. RPBE has no dispersion term, so can put a state that dispersion binds, as it does a large adsorbed molecule, far too high.", "search": "Paths were searched with the potential PET-MAD (PET-MAD-S 1.6, learned from r²SCAN without spin), with D3(BJ) added. From 6 choices of reacting atoms it relaxed 289 poses with the bonds half made, tried to climb from 16 of them to saddles, and drove the bonds from 30 other starts, and found 9 paths, repeats included. The choices were of these sorts: with Br pulled along the terrace; with Br pulled off the terrace. 4 of the lowest paths were then tried in DFT. The record gives the lowest, preferring those without side reactions. Each saddle has a negative curvature in DFT, and was followed down on both sides. A lower path, or another reaction altogether, may exist. Beside those counts, a second search from 28 new starts, with another learned potential, offered DFT two further paths. The path that is given came from it.", "zero_point_terms": "They are harmonic, from the vibrations of 9 atoms at and around the reacting bonds, with all the others held.", "warnings": "The optimiser's points go through the program's interface for dynamics, which can warn of a trajectory's energy whenever the search jumps to an unrelated structure. A real change of electronic state at a given structure shows against its single point, and is then listed as a doubt."}, "known_errors": ["This sort of step hasn't been checked against measurements. In a related check of 14 measured bonds of H, O, Cl and I atoms to metals, r²SCAN+rVV10 overbound by a mean 12% (28% in the four with a halogen), where RPBE erred by 5%.", "In 25 such steps whose site and path were searched again, from other seeds and harder, the barrier moved by a mean 0.09 eV (16%). It fell by 0.1 to 0.2 eV in four, and rose by 0.1 to 0.5 eV in six. ", "Energies are electronic ones, extrapolated to no smearing, with no zero-point, thermal or entropy terms and no spin–orbit coupling. They hold for this slab and coverage, and the slab's size wasn't varied for this case.", "The adatom stands for one that a step edge, an ion or earlier etching has supplied, and the cost of making it isn't included. Real metals often etch through a thicker reacted layer, or as dimers and trimers, which weren't calculated."], "doubts": ["The leaving molecule has an open shell, for which semilocal DFT without spin–orbit coupling is less sure. That bears only on the energies to the gas.", "Some of these results are doubtful; see the notes after them."], "reacting_bonds": {"mechanism_searched": "The adatom binds one more Br, which may also stay bound to the terrace. The path ends at the adsorbed ReBr₄, if that has a minimum, and the desorption is then given only as an energy.", "bonds_to_form": ["Re65–Br69"], "bonds_free_to_break_or_stay": ["Re51–Br69", "Re56–Br69", "Re52–Br69"]}, "outcome": "Two saddles were found on the path. The step's largest rise is from intermediate 2 to the products apart. Another ligand's bond also changes on the way, so the path isn't that of this uptake alone. At the path's end the new ligand is on 3 terrace atoms.", "values": [{"quantity": "barrier, on a path with further reactions", "definition": "The energy of saddle 2 less that of the surface before the step. It's the path's largest rise from a minimum to a later saddle.", "eV": {"r²SCAN+rVV10": 0.33, "rev-vdW-DF2": 0.22, "RPBE": 0.36}, "agreement": "The slab's 2 methods with dispersion span 0.11 eV, or 33% of r²SCAN+rVV10's value.", "zero_point_term_to_add_eV": {"r²SCAN+rVV10": -0.01}}, {"quantity": "largest rise, with further reactions", "definition": "Each method's own largest rise from one state to a later one, between the reactants and the products, among the states that it calculated. In r²SCAN+rVV10 it's from intermediate 2 to the products apart. It isn't that of the equation as written, since other bonds have changed too (in intermediate 2, Re65–Br67 parted).", "eV": {"r²SCAN+rVV10": 6.74, "rev-vdW-DF2": 6.4, "RPBE": 3.77}, "agreement": "The slab's 2 methods with dispersion span 0.34 eV, or 5% of r²SCAN+rVV10's value.", "zero_point_term_to_add_eV": {"r²SCAN+rVV10": -0.03}}, {"quantity": "reaction energy", "definition": "The energy of the products apart less that of the surface before the step. It's negative where the step releases energy. The surface after is the lowest of 3 relaxed forms.", "eV": {"r²SCAN+rVV10": 6.06, "rev-vdW-DF2": 5.76, "RPBE": 3.36}, "agreement": "The slab's 2 methods with dispersion agree on the sign, and span 0.30 eV, or 5% of r²SCAN+rVV10's value. RPBE, without dispersion, has the same sign as r²SCAN+rVV10.", "zero_point_term_to_add_eV": {"r²SCAN+rVV10": -0.03}}, {"quantity": "reaction energy before anything leaves", "definition": "The energy of the path's end less that of the surface before the step. The path's end may not be the adsorbed product's lowest form.", "eV": {"r²SCAN+rVV10": 0.1, "rev-vdW-DF2": 0.01, "RPBE": 0.27}, "agreement": "The slab's 2 methods with dispersion agree on the sign, and span 0.09 eV. RPBE, without dispersion, has the same sign as r²SCAN+rVV10.", "zero_point_term_to_add_eV": {"r²SCAN+rVV10": -0.01}}, {"quantity": "desorption energy of what leaves", "definition": "The energy of the products apart less that of the path's end. It includes the surface's relaxation afterwards, and no barrier to it was searched for. The path's end may not be the adsorbed product's lowest form.", "eV": {"r²SCAN+rVV10": 5.96, "rev-vdW-DF2": 5.74, "RPBE": 3.09}, "agreement": "The slab's 2 methods with dispersion agree on the sign, and span 0.22 eV, or 4% of r²SCAN+rVV10's value. RPBE, without dispersion, has the same sign as r²SCAN+rVV10.", "zero_point_term_to_add_eV": {"r²SCAN+rVV10": -0.02}}], "notes": ["Where two minima follow each other on the path, the saddle between them wasn't located. They can differ in conformation or in bonding.", "In the surface after the step the other adsorbed Br atoms are in the lowest arrangement that was relaxed for this record, so the energies to the gas include their rearranging.", "A separate search found no form of the adsorbed product that lies more than 0.05 eV below the path's end in r²SCAN+rVV10.", "No rate is given, since the barrier or the vibrations that were calculated don't support one."], "states": {"about": "All of these are r²SCAN+rVV10's, unless a key names another method. An atom's number is its place in the cell, and a bonded neighbour is any atom within about 1.3 times the sum of the covalent radii, which at a saddle can be a mere contact. Energies count from the surface before the step, with any arriving gas far away. An imaginary wavenumber is from DFT's curvature along a direction that the optimiser's model gave, so its size is a lower limit. Atoms' moments are Hirshfeld's. Where a molecule has no bound empty level, its LUMO is a state of its box. A d band's centre is taken from 10 eV below the Fermi level to 5 eV above. The dipole is the whole cell's, and is positive where its positive end is on top.", "in_order": [{"state": "the surface before the step", "is": "a minimum", "energy_eV": 0.0, "lengths_Å": {"Re65–Br69": 4.22, "Re51–Br69": 2.72, "Re56–Br69": 2.69, "Re52–Br69": 2.64}, "bonded_neighbours_Å": {"Re51": "9 Re at 2.56 to 2.78, Br69 2.72", "Re52": "Br69 2.64, Br70 2.68, 9 Re at 2.67 to 2.80", "Re56": "9 Re at 2.58 to 2.83, Br69 2.69", "Re65": "Re54 2.37, Re55 2.52, Re50 2.79, Br66 2.46, Br67 2.50, Br68 2.59", "Br69": "Re52 2.64, Re56 2.69, Re51 2.72"}, "bader_charges_e": {"Re51": 0.13, "Re52": 0.12, "Re56": 0.08, "Re65": 0.53, "Br69": -0.42}, "work_function_eV": 5.08, "d_band_centres_from_the_fermi_level_eV": {"Re51": -0.94, "Re52": -0.99, "Re56": -0.92, "Re65": -1.14}, "dipole_e_Å": 0.11}, {"state": "the path's start", "is": "a minimum", "energy_eV": 0.0, "lengths_Å": {"Re65–Br69": 4.22, "Re51–Br69": 2.71, "Re56–Br69": 2.68, "Re52–Br69": 2.65}}, {"state": "saddle 1", "is": "a saddle", "energy_eV": 0.24, "lengths_Å": {"Re65–Br69": 3.58, "Re51–Br69": 2.69, "Re56–Br69": 2.65, "Re52–Br69": 3.45}, "angles_deg": {"Re51–Br69–Re65": 83, "Re56–Br69–Re65": 101, "Re52–Br69–Re65": 132}, "imaginary_wavenumber_per_cm": 32, "bonded_neighbours_Å": {"Re51": "9 Re at 2.60 to 2.78, Br69 2.69", "Re52": "9 Re at 2.62 to 2.77, Br70 2.67", "Re56": "9 Re at 2.62 to 2.83, Br69 2.65", "Re65": "Re54 2.33, Re55 2.56, Re50 2.88, Br66 2.47, Br67 2.50, Br68 2.58", "Br69": "Re56 2.65, Re51 2.69, Re55 3.01"}, "bader_charges_e": {"Re51": 0.12, "Re52": 0.1, "Re56": 0.07, "Re65": 0.59, "Br69": -0.43}, "work_function_eV": 5.2, "dipole_e_Å": 0.03, "other_bonds_since_the_reactants": "Re55–Br69 formed"}, {"state": "intermediate 1", "is": "a minimum", "energy_eV": 0.23, "lengths_Å": {"Re65–Br69": 3.41, "Re51–Br69": 2.7, "Re56–Br69": 2.64, "Re52–Br69": 3.6}, "other_bonds_since_the_reactants": "Re55–Br69 formed, and Re60–Br68 parted"}, {"state": "saddle 2", "is": "a saddle", "energy_eV": 0.33, "lengths_Å": {"Re65–Br69": 3.29, "Re51–Br69": 2.72, "Re56–Br69": 2.64, "Re52–Br69": 3.66}, "angles_deg": {"Re51–Br69–Re65": 90, "Re56–Br69–Re65": 109, "Re52–Br69–Re65": 136}, "imaginary_wavenumber_per_cm": 51, "bonded_neighbours_Å": {"Re51": "9 Re at 2.60 to 2.78, Br69 2.72", "Re52": "9 Re at 2.62 to 2.78, Br70 2.66", "Re56": "9 Re at 2.60 to 2.81, Br69 2.64", "Re65": "Re54 2.36, Re55 2.51, Re50 3.04, Re59 3.15, Br66 2.47, Br68 2.53, Br67 2.57", "Br69": "Re56 2.64, Re51 2.72, Re55 2.73"}, "bader_charges_e": {"Re51": 0.1, "Re52": 0.09, "Re56": 0.07, "Re65": 0.61, "Br69": -0.41}, "moments_muB": {"cell": 0.52, "Re51": 0.0, "Re52": 0.0, "Re56": 0.01, "Re65": 0.38, "Br69": 0.01}, "work_function_eV": 4.97, "dipole_e_Å": 0.17, "other_bonds_since_the_reactants": "Re55–Br69 formed, and Re60–Br68 parted"}, {"state": "intermediate 2", "is": "a minimum", "energy_eV": -0.68, "lengths_Å": {"Re65–Br69": 4.24, "Re51–Br69": 2.74, "Re56–Br69": 2.68, "Re52–Br69": 2.66}, "bonded_neighbours_Å": {"Re51": "9 Re at 2.56 to 2.78, Br69 2.74", "Re52": "Br69 2.66, Br70 2.68, 9 Re at 2.68 to 2.82", "Re56": "9 Re at 2.59 to 2.79, Br69 2.68", "Re65": "Re55 2.36, Re54 2.37, Re50 3.00, Re59 3.04, Br66 2.44, Br68 2.45", "Br69": "Re52 2.66, Re56 2.68, Re51 2.74"}, "bader_charges_e": {"Re51": 0.12, "Re52": 0.14, "Re56": 0.1, "Re65": 0.36, "Br69": -0.43}, "work_function_eV": 4.57, "dipole_e_Å": 0.39, "other_bonds_since_the_reactants": "Re53–Br67, Re57–Br67 and Re58–Br67 formed, and Re55–Br68, Re60–Br68 and Re65–Br67 parted"}, {"state": "the path's end", "is": "a minimum", "energy_eV": 0.1, "lengths_Å": {"Re65–Br69": 2.77, "Re51–Br69": 2.87, "Re56–Br69": 2.81, "Re52–Br69": 3.95}, "bonded_neighbours_Å": {"Re51": "9 Re at 2.61 to 2.78, Br69 2.87", "Re52": "9 Re at 2.64 to 2.76, Br70 2.66", "Re56": "9 Re at 2.60 to 2.79, Br69 2.81", "Re65": "Re55 2.46, Re54 2.48, Re50 3.07, Re59 3.17, Br66 2.49, Br68 2.50, Br67 2.66, Br69 2.77", "Br69": "Re55 2.73, Re65 2.77, Re56 2.81, Re51 2.87"}, "bader_charges_e": {"Re51": 0.07, "Re52": 0.07, "Re56": 0.04, "Re65": 0.61, "Br69": -0.41}, "work_function_eV": 4.62, "dipole_e_Å": 0.37, "other_bonds_since_the_reactants": "Re53–Br67, Re54–Br67 and Re55–Br69 formed, and Re55–Br68 and Re60–Br68 parted"}, {"state": "the surface after the step", "is": "a minimum", "bonded_neighbours_Å": {"Re51": "9 Re at 2.59 to 2.77", "Re52": "Br71 2.65, 9 Re at 2.65 to 2.85", "Re56": "9 Re at 2.61 to 2.76"}, "bader_charges_e": {"Re51": -0.03, "Re52": 0.02, "Re56": -0.04}, "work_function_eV": 4.66, "dipole_e_Å": 0.37}, {"state": "the leaving gas", "is": "a molecule of ReBr₄", "lengths_Å": {"Re65–Br69": 2.37}, "bonded_neighbours_Å": {"Re65": "Br67 2.37, Br68 2.37, Br66 2.37, Br69 2.37", "Br69": "Re65 2.37"}, "bader_charges_e": {"Re65": 1.37, "Br69": -0.34}, "moments_muB": {"molecule": 3.0, "Re65": 2.21, "Br66": 0.2, "Br67": 0.2, "Br68": 0.2}, "homo_lumo_gap_eV": {"r²SCAN+rVV10": 1.19}}]}, "structures": {"about": "Positions in Å of the reacting groups and the atoms that hold them, with the vacuum along +z. The minima and saddles are r²SCAN+rVV10's. The slab is periodic in its plane, so two bonded atoms may be printed a cell apart.", "the path's start": "Re50 -0.04 3.17 12.72; Re51 -1.38 5.58 12.56; Re52 -2.70 7.92 12.81; Re53 4.18 0.82 12.57; Re54 2.79 3.09 12.69; Re55 1.36 5.66 12.61; Re56 -0.04 7.95 12.59; Re59 4.11 5.57 12.57; Re60 2.78 7.98 12.79; Re65 1.80 4.13 14.57; Br66 -0.18 2.88 15.34; Br67 2.98 3.52 16.69; Br68 3.17 6.30 14.93; Br69 -1.22 7.06 14.83", "saddle 1": "Re50 -0.02 3.15 12.71; Re51 -1.38 5.58 12.59; Re52 -2.75 7.93 12.61; Re53 4.18 0.78 12.56; Re54 2.81 3.05 12.69; Re55 1.35 5.66 12.70; Re56 -0.05 7.97 12.61; Re59 4.10 5.57 12.62; Re60 2.78 7.97 12.66; Re65 1.95 4.05 14.61; Br66 -0.12 2.91 15.32; Br67 3.08 3.16 16.65; Br68 3.49 6.05 15.12; Br69 -0.48 6.66 14.87", "saddle 2": "Re50 -0.03 3.14 12.68; Re51 -1.38 5.58 12.58; Re52 -2.75 7.93 12.62; Re53 4.17 0.79 12.57; Re54 2.81 3.07 12.65; Re55 1.36 5.64 12.73; Re56 -0.05 7.99 12.59; Re59 4.10 5.58 12.66; Re60 2.76 7.97 12.61; Re65 2.08 4.15 14.62; Br66 0.01 3.02 15.35; Br67 3.48 2.42 15.90; Br68 3.85 5.81 15.32; Br69 -0.16 6.55 14.81", "the path's end": "Re50 -0.04 3.14 12.66; Re51 -1.37 5.58 12.58; Re52 -2.74 7.94 12.63; Re53 4.15 0.79 12.59; Re54 2.83 3.11 12.70; Re55 1.37 5.63 12.64; Re56 -0.02 7.95 12.59; Re59 4.12 5.60 12.69; Re60 2.76 7.98 12.60; Re65 1.96 4.36 14.66; Br66 0.02 2.97 15.36; Br67 3.55 2.29 15.16; Br68 3.86 5.79 15.42; Br69 0.08 6.38 14.92"}, "notes_on_the_results": {"doubts": ["By intermediate 2, Re65–Br67 parted too. The equation doesn't show that, and the energies include it.", "The single point of saddle 2 has a force of 0.11 eV/Å, where the run that made its structure had 0.02. That run had no spin, and the single point has moments."]}, "run_times": ["search for an adatom's site with the learned potential PET-MAD and D3(BJ), 2 runs (72 atoms): 555 to 835 s each on 16 vCPUs (Intel Xeon).", "r²SCAN+rVV10 relaxation, with the learned potential PET-MAD choosing the steps, 11 runs (67 to 72 atoms): 202 to 985 s each on 16 vCPUs (AMD EPYC 9755, Intel Xeon, Intel Xeon 6975P-C, Intel Xeon Platinum 8259CL).", "r²SCAN+rVV10 single point, with a search for lower electronic states, 17 runs (67 to 72 atoms): 436 to 1,751 s each on 16 vCPUs (AMD EPYC, AMD EPYC 9755, Intel Xeon, Intel Xeon 6975P-C, Intel Xeon Platinum 8488C).", "r²SCAN+rVV10 relaxations of a molecule in the DFT code, from several shapes and spins (5 atoms): 1,679 s on 8 vCPUs (Intel Xeon).", "starts for a second search with the learned potential PET-MAD and D3(BJ), 3 runs (72 atoms): 301 to 534 s each on 8 vCPUs (AMD EPYC).", "searches for saddles and their ends with a learned potential, and not DFT, 3 runs (72 atoms): 39 to 93 s each on one shared H100.", "single points on a second search's paths with the learned potential PET-MAD and D3(BJ), 3 runs (72 atoms): 70 to 99 s each on 4 vCPUs (AMD EPYC, Intel Xeon).", "search for the step's paths with the learned potential PET-MAD and D3(BJ), 3 runs (72 atoms): 2,194 to 3,825 s each on 16 vCPUs (AMD EPYC).", "r²SCAN+rVV10 search for saddles and their ends in the DFT code, with the learned potential PET-MAD choosing the steps, 2 runs (72 atoms): 26,184 to 33,717 s each on 16 vCPUs (AMD EPYC 9755, Intel Xeon).", "search for the lowest product with the learned potential PET-MAD and D3(BJ) (72 atoms): 111 s on 16 vCPUs (Intel Xeon).", "relaxations with the learned potential PET-MAD and D3(BJ) (67 atoms): 169 s on 8 vCPUs (Intel Xeon).", "r²SCAN+rVV10 relaxation of a molecule in the DFT code, with the learned potential PET-MAD choosing the steps, 6 runs (5 atoms): 46 to 440 s each on 16 vCPUs (AMD EPYC, AMD EPYC 9755, Intel Xeon, Intel Xeon 6975P-C).", "r²SCAN+rVV10 single point of a molecule in the DFT code, with a search for lower electronic states, 5 runs (5 atoms): 28 to 95 s each on 16 vCPUs (AMD EPYC, Intel Xeon, Intel Xeon 6975P-C, Intel Xeon Platinum 8259CL).", "rev-vdW-DF2 single point of a molecule in the DFT code, with a search for lower electronic states, 2 runs (5 atoms): 30 to 33 s each on 16 vCPUs (Intel Xeon, Intel Xeon 6975P-C).", "RPBE single point of a molecule in the DFT code, with a search for lower electronic states, 2 runs (5 atoms): 22 to 46 s each on 16 vCPUs (AMD EPYC 9755, Intel Xeon).", "rev-vdW-DF2 single point, with a search for lower electronic states, 3 runs (67 to 72 atoms): 456 to 536 s each on 16 vCPUs (AMD EPYC 9755, Intel Xeon).", "RPBE single point, with a search for lower electronic states, 3 runs (67 to 72 atoms): 363 to 566 s each on 16 vCPUs (Intel Xeon, Intel Xeon 6975P-C).", "r²SCAN+rVV10 force constants by finite differences in the DFT code, 8 runs (5 to 72 atoms): 224 to 4,022 s each on 16 vCPUs (AMD EPYC 9755, Intel Xeon, Intel Xeon Platinum 8259CL, Intel Xeon Platinum 8488C).", "rev-vdW-DF2 single points on 5 structures in the DFT code, with a search for lower electronic states (72 atoms): 1,351 s on 32 vCPUs (AMD EPYC 9755).", "RPBE single points on 5 structures in the DFT code, with a search for lower electronic states (72 atoms): 1,107 s on 32 vCPUs (Intel Xeon 6975P-C)."]}